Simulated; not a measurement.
{"formula": "BaCrS2", "space_group": "P4/nmm", "property": "dielectric response", "method": {"name": "PBEsol+U (U = 2.8 eV on Cr) perturbation theory, at 0 K", "program": "dft", "known_error": "In our tests of PBEsol on magnetic insulators, nearly all with a U, the electronic permittivity was typically 17% above the measured one (17 crystals, whose mean errors ran from 5 to 40%), and the static one typically 15% off, mostly too high, and at worst by about 43% (19, many measured at room temperature)."}, "notes": ["HSE06, or a U, can also open a gap in a crystal that is really a metal, and an insulator's response then doesn't apply to it.", "The remaining notes are on the crystal's structure and ground state.", "r²SCAN can give a metal moments that are too large, or that the real one lacks, and can choose the wrong order.", "r²SCAN puts the magnetic metals Cr, Fe and Co too low in energy beside many of their compounds, so this crystal's energy above the hull may be too high."], "caution": "Some of these results are doubtful; see the notes after them.", "values": {"static_permittivity": null, "electronic_permittivity": null, "ionic_permittivity": null, "refractive_index": null, "principal_refractive_indices": null, "birefringence": null, "reflectance_below_the_gap": null, "electronic_polarisability_Å3_per_formula_unit": null, "static_permittivity_tensor": null, "electronic_permittivity_tensor": null, "born_charges_e": null, "infrared_active_frequencies_cm-1": null, "permittivity_that_each_adds": null, "other_optical_frequencies_cm-1": null, "highest_polar_longitudinal_frequency_cm-1": null}, "structure": {"origin_choice": 2, "cell": {"a": 4.615, "c": 9.147}, "sites": [["Ba", "2c", 0.25, 0.25, 0.3114], ["Cr", "2c", 0.25, 0.25, 0.9158], ["S", "2a", 0.75, 0.25, 0], ["S", "2c", 0.25, 0.25, 0.6512]], "relaxed_in": "r²SCAN", "starting_structure": "a measured one from the Crystallography Open Database"}, "ground_state": {"method": "r²SCAN", "program": "dft", "energy_above_hull_meV_per_atom": 14, "magnetic_order": "antiferromagnetic", "kind_of_order_is_decided_in_this_method": false}, "notes_on_the_results": {"notes": ["No permittivity is given. In r²SCAN the gap is under 0.3 eV, so the crystal was relaxed again in PBEsol+U, with a U of 2.8 eV on Cr. These results are for that crystal, and the structure that is given is the one from which it began. The new cell is 2.4% smaller, and its gap on the k-mesh is 0.13 eV. In PBEsol+U the crystal has no gap, so it screens a steady field completely.", "The crystal has no gap in r²SCAN, and a separate run found one of 1.14 eV in HSE06.", "The remaining notes are on the crystal's structure and ground state.", "The crystal's relaxation began in space group Pmmn with 8 atoms in the primitive cell, and ended within 0.03 Å of the higher symmetry of space group P4/nmm.", "The magnetic order is undecided, since the lowest states are too close to rank with confidence.", "The Cr ions lie on a symmetry axis and, by a rough count from the net moment, may have their d level partly filled, and no run started from a Jahn–Teller distortion that alternates from ion to ion. So r²SCAN could have missed a gap that needs such a distortion, or an order of the orbitals or charges.", "The ground state's bands, in r²SCAN, touch or overlap only slightly, and that functional can close a real gap."]}, "run_times": {"this_property": ["r²SCAN+U single point, 4 runs (16 atoms, spin-polarised): from 9 s (16 k-points, light settings) to 19 s (32 k-points) on 4 vCPUs (AMD EPYC), summing to 50 s.", "r²SCAN+U single point (16 atoms, 256 k-points, spin-polarised): 17 s on 16 vCPUs (AMD EPYC).", "r²SCAN+U search for the lowest filling of the orbitals, 2 runs (16 atoms, 16 k-points, spin-polarised, light settings): 15 to 39 s each on 4 vCPUs (AMD EPYC).", "r²SCAN+U relaxation (16 atoms, 98 k-points, spin-polarised, 6 steps): 23 s on 16 vCPUs (AMD EPYC).", "PBEsol+U single point, 6 runs (16 atoms, spin-polarised): from 6 s (16 k-points, light settings) to 18 s (128 k-points) on 4 vCPUs (AMD EPYC), summing to 69 s.", "PBEsol+U single point (16 atoms, 256 k-points, spin-polarised): 12 s on 16 vCPUs (AMD EPYC).", "PBEsol+U search for the lowest filling of the orbitals, 2 runs (16 atoms, 16 k-points, spin-polarised, light settings): 10 to 12 s each on 4 vCPUs (AMD EPYC).", "PBEsol+U relaxation (16 atoms, 50 k-points, spin-polarised, 5 steps): 11 s on 16 vCPUs (AMD EPYC).", "PBEsol+U single point with band energies, 5 runs (16 atoms, 256 k-points, spin-polarised): from 12 s (bands at 9 k-points) to 40 s (bands at 210 k-points) on 16 vCPUs (AMD EPYC), summing to 96 s.", "Together these used 55 vCPU-minutes."]}}